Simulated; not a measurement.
{"formula": "Sr2PN3", "space_group": "Cmce", "property": "lattice thermal conductivity", "of": {"temperature_K": 300}, "method": {"name": "the phonons' Boltzmann equation with three-phonon, four-phonon and isotope scattering, and wave-like tunnelling between branches, on forces from r²SCAN", "program": "The DFT code, phono3py 4.13 and FourPhonon 1.3, with our own scripts for the force constants", "known_error": "In our test of r²SCAN near 300 K on 44 crystals that are bonded in three dimensions, it lay typically 13% above single crystals' measured values and 50% above polycrystals', and one in ten was off by a factor of 2."}, "notes": ["The crystal is taken as perfectly ordered, and any mixing of its elements on one kind of site, as in a solid solution, would usually lower the conductivity, and greatly if their masses differ widely.", "The conductivity is a mean over directions, for the perfect lattice as it is at 0 K, whether or not that survives to this temperature.", "The force constants were fitted to the forces in 58 randomly displaced supercells, with Born charges found by perturbation theory with r²SCAN.", "The strongest bonds set the cubic forces' share, which says little of a loosely held atom.", "The carriers' medians are weighted by the heat that each mode carries, and that of the free path needn't be the product of the other two. These medians follow whichever modes still carry the heat, so more scattering can raise them.", "Branches are counted from the lowest at each wavevector.", "The phonons' mesh has 270 wavevectors, and a listed mode's share of the heat is that of all its equivalent wavevectors together. The modes nearest Γ also stand for the longer waves that the mesh misses, so their shares, and those of the lowest frequencies, depend on the mesh.", "Tunnelling between branches is in the conductivity, and is left out of the shares of the heat and of the medians.", "An element's sites are numbered in the order in which the structure lists them.", "Wavevectors q are in the reciprocal axes of the conventional cell.", "The remaining notes are on the crystal's structure and ground state.", "The gap in r²SCAN is typically 20 to 30% too narrow, by our tests."], "values": {"conductivity_W_per_m_K": 6.7, "conductivity_by_axis_W_per_m_K": {"a": 8.8, "b": 5.2, "c": 6.1}, "isotopically_pure_conductivity_W_per_m_K": 6.7, "conductivity_in_100_nm_grains_W_per_m_K": 3.9, "conductivity_by_axis_within_one_100_nm_grain_W_per_m_K": {"a": 5.2, "b": 2.8, "c": 3.6}, "frequency_below_which_heat_is_carried_in_100_nm_grains_cm-1": {"50%": 79, "90%": 378}, "percent_of_heat_by_the_lowest_three_branches_in_100_nm_grains": 47, "lattice_thermal_diffusivity_mm2_per_s": 3.2, "isochoric_heat_capacity_MJ_per_m3_K": 2.09, "heat_carriers": {"median_free_path_nm": 65, "median_speed_km_per_s": 3.3, "median_lifetime_ps": 15, "percent_of_heat_capacity_that_carries_half_the_heat": 0.56}, "frequency_below_which_heat_is_carried_cm-1": {"50%": 58, "90%": 226}, "percent_of_heat_by_frequency_cm-1": {"0 to 50": 36, "50 to 100": 42, "100 to 150": 9, "150 to 200": 3, "200 to 250": 1, "250 to 300": 1, "300 to 350": 1, "350 to 400": 2, "400 to 450": 1, "over 450": 4}, "percent_of_heat_by_branch": {"1": 23, "2": 27, "3": 14, "4": 5, "5": 8, "6": 1, "7 to 72": 22}, "modes_that_carry_the_most_heat": [{"branch": 3, "at": "q = (1/9, 1/5, 0)", "equivalent_wavevectors": 4, "frequency_cm-1": 58, "speed_km_per_s": 6.3, "lifetime_ps": 28, "percent_of_heat": 4.3}, {"branch": 1, "at": "q = (1/9, 0, 0)", "equivalent_wavevectors": 2, "frequency_cm-1": 22, "speed_km_per_s": 3.1, "lifetime_ps": 190, "percent_of_heat": 4.2}, {"branch": 2, "at": "q = (0, 0, 1/3)", "equivalent_wavevectors": 2, "frequency_cm-1": 38, "speed_km_per_s": 3.8, "lifetime_ps": 80, "percent_of_heat": 3.9}, {"branch": 2, "at": "q = (0, 1/5, 0)", "equivalent_wavevectors": 2, "frequency_cm-1": 18, "speed_km_per_s": 3.0, "lifetime_ps": 230, "percent_of_heat": 3.8}, {"branch": 2, "at": "q = (1/9, 0, 0)", "equivalent_wavevectors": 2, "frequency_cm-1": 28, "speed_km_per_s": 4.0, "lifetime_ps": 100, "percent_of_heat": 3.6}, {"branch": 2, "at": "q = (0, 1/5, 1/3)", "equivalent_wavevectors": 4, "frequency_cm-1": 42, "speed_km_per_s": 3.7, "lifetime_ps": 52, "percent_of_heat": 3.6}, {"branch": 3, "at": "q = (1/9, 0, 0)", "equivalent_wavevectors": 2, "frequency_cm-1": 52, "speed_km_per_s": 7.1, "lifetime_ps": 28, "percent_of_heat": 3.2}, {"branch": 5, "at": "q = (1/9, 1/5, 1/3)", "equivalent_wavevectors": 8, "frequency_cm-1": 82, "speed_km_per_s": 5.3, "lifetime_ps": 12, "percent_of_heat": 2.9}], "heat_capacity_weighted_anharmonic_linewidth_percent_of_frequency": 1.4, "cubic_forces_at_classical_thermal_displacements_percent_of_harmonic": 14, "four_phonon_percent_of_heat_carrying_phonons_scattering": 5, "tunnelling_percent_of_conductivity": 4}, "structure": {"cell": {"a": 5.357, "b": 10.848, "c": 11.929}, "sites": [["Sr", "8f", 0, 0.0568, 0.1425], ["Sr", "8f", 0, 0.1395, 0.5755], ["P", "8f", 0, 0.2424, 0.3317], ["N", "8e", 0.25, 0.2801, 0.25], ["N", "8f", 0, 0.0947, 0.3591], ["N", "8f", 0, 0.165, 0.9387]], "relaxed_in": "r²SCAN", "starting_structure": "a calculated one from the Alexandria database"}, "ground_state": {"method": "r²SCAN", "program": "dft", "energy_above_hull_meV_per_atom": 0, "magnetic_order": "none"}, "notes_on_the_results": {"notes": ["The conductivity would be 5% higher without four-phonon scattering, and unchanged in the relaxation-time approximation.", "Our own correction for the longest sound waves, which phono3py's mesh samples poorly, gives 17% of the conductivity.", "The grains' walls are taken to scatter every phonon. The conductivity in grains includes 0.25 W/(m K) of tunnelling, which was calculated again with the walls' scattering added to the modes' widths. The values by axis within one grain include tunnelling.", "Tunnelling isn't calculated again for the mean values without four-phonon scattering and with one isotope of each element, but is held at 0.25 W/(m K).", "By the fitted force constants, the lowest optical mode at Γ is 71 cm⁻¹, moving the atoms mostly along b, with 91% of its kinetic energy on Sr (57% on Sr1 and 35% on Sr2); and the lowest mode of the waves that double the cell, at q = (0, 0, 1/2), is 43 cm⁻¹, moving the atoms mostly along b, with 74% of its kinetic energy on Sr (39% on Sr1 and 36% on Sr2), 15% on N and 11% on P. A mode can be low because its atoms are heavy, so these shares needn't show which atom is held most loosely.", "A separate calculation of its harmonic spectrum, by frozen waves, found no imaginary mode at its own wavevectors."]}, "run_times": {"this_property": ["Drawing of randomly displaced supercells: 2 s on 4 vCPUs (AMD EPYC).", "r²SCAN single point, 58 runs: from 6 s (96 atoms, 2 k-points) to 23 s (120 atoms, 6 k-points) on 16 vCPUs (AMD EPYC), summing to 11 min.", "r²SCAN single point, 4 runs (72 atoms, 2 k-points): 15 to 17 s each on 4 vCPUs (AMD EPYC), summing to 64 s.", "r²SCAN DFPT permittivity and Born charges with their ground state (24 atoms, 48 k-points, further k-points of its own for the field's response): 21 s on 16 vCPUs (AMD EPYC).", "phono3py and FourPhonon, phonon Boltzmann transport with three-phonon scattering and randomly sampled four-phonon processes, after a fit of force constants to given forces (24 atoms, 270 three-phonon q-points): 5.0 min on 16 vCPUs (AMD EPYC).", "Together these used 4.4 vCPU-hours."]}}